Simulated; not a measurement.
{"formula": "BaF2", "space_group": "Fm-3m", "property": "the electronic and static permittivities, Born charges and optical vibrations at Γ", "method": {"name": "the dielectric response, starting from the crystal as relaxed in LDA", "program": "our DFT code", "run_in": "LDA", "as_run": ["Our DFT code calculated the response to a field and the vibrations at Γ by perturbation theory in LDA, for the relaxed crystal."], "by_quantity": ["birefringence: LDA, of the electrons alone, at long wavelengths; in size", "refractive index: LDA, of the electrons alone, at long wavelengths"], "in_general": "Perturbation theory gives the electronic permittivity and, except in most magnets, the Born charges. Where it can't take the ground state's functional, another stands in. Harmonic vibrations give the ions' part. Against measurements, r²SCAN's electronic permittivity was typically 5% off (HSE06's 2%), at worst 31% high or 66% low, and the top frequency 3%. Across 120 crystals, r²SCAN's static permittivity was typically 4% off below 20, and 21% above. Our DFT code gives the electrons' response and force constants. A repeat uses VASP. Our own scripts take slopes where runs give only forces or Berry phases, impose symmetry and sum rules, find the modes, and apply Gonze and Lee's formulas."}, "notes": ["Our DFT code calculated the response to a field and the vibrations at Γ by perturbation theory in LDA, for the relaxed crystal."], "values": {"electronic_permittivity": 2.47, "static_permittivity": 7.7, "refractive_index": 1.571, "birefringence": 0, "lowest_optical_vibration_at_Γ_in_cm⁻¹": 200, "highest_vibration_at_Γ_without_the_longitudinal_shift_in_cm⁻¹": 256, "highest_vibration_at_Γ_with_the_longitudinal_shift_in_cm⁻¹": 353}, "structure": {"cell": {"a": 6.045}, "sites": [["Ba", "4a", 0, 0, 0], ["F", "8c", 0.25, 0.25, 0.25]], "relaxed_in": "LDA", "starting_structure": "a measured one from the Crystallography Open Database"}, "notes_on_the_results": {"notes": ["Electronic permittivity ε∞, with the ions held: 2.47. Well below the gap and above the vibrations, the mean gives a refractive index of 1.571.", "Born charges in e, as means over directions: Ba +2.64, F −1.32.", "Static permittivity, with the ions free and the cell held: 7.68. The ions' part comes from the vibration at 200 cm⁻¹, whose kinetic energy is 78% F and 22% Ba.", "Optical vibrations at Γ, without the longitudinal shift, in cm⁻¹: 200* (×3), 256 (×3). Those marked * are infrared-active. The lowest one's kinetic energy is 78% F and 22% Ba, and the highest one's 100% F. With the field that a long polar wave brings, the highest frequency in any direction is 353 cm⁻¹, and that vibration's kinetic energy is 78% F and 22% Ba."]}, "run_times": {"this_calculation": ["Our DFT code, LDA DFPT Γ-point phonons, permittivity and Born charges with their ground state (3 atoms, 6×6×6 k-mesh): 7 s on 4 vCPUs (Intel Xeon)."]}}